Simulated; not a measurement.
{"formula": "BaCe2ZnS5", "space_group": "I4/mcm", "property": "a calculation that gave no result", "of": {"calculation": "a slab", "settings": {"faces": 3, "most_electrons": 3000, "hybrid_electrons": 1200, "states": true, "thickness": 12, "hybrid": true}, "face": "(1 0 2)"}, "method": {"name": "a slab, for the crystal as relaxed in r²SCAN", "program": "dft"}, "notes": ["The remaining notes are on the crystal's structure and ground state.", "r²SCAN leaves the 4f electron of trivalent Ce at the Fermi level, which can make an insulator a metal. A partly filled 4f shell has several states in r²SCAN, and a calculation can end in one that is up to 0.1 eV per atom above the lowest.", "Beside the open 4f shell of trivalent Ce, Eu or Yb, the gap in r²SCAN usually opens at the 4f levels, and was 4 to 8 times too narrow in our tests on five oxides.", "r²SCAN can choose the wrong magnetic order, or give one to a crystal that really has none."], "caution": "Some of these results are doubtful; see the notes after them.", "structure": {"cell": {"a": 7.925, "c": 13.652}, "sites": [["Ba", "4a", 0, 0, 0.25], ["Ce", "8h", 0.1625, 0.6625, 0], ["Zn", "4b", 0, 0.5, 0.25], ["S", "4c", 0, 0, 0], ["S", "16l", 0.15, 0.65, 0.3643]], "relaxed_in": "r²SCAN", "starting_structure": "a measured one from the Crystallography Open Database"}, "ground_state": {"method": "r²SCAN", "program": "dft", "energy_above_hull_meV_per_atom": 3, "magnetic_order": "ferromagnetic", "kind_of_order_is_decided_in_this_method": false}, "notes_on_the_results": {"notes": ["Those differ slightly, which adds to the error of any difference between the runs, and can by itself fail a check.", "The slab of (1 0 2) gave no values. A run needed more time or memory than it was given.", "The remaining notes are on the crystal's structure and ground state.", "The magnetic order is undecided, since the lowest states are too close to rank with confidence.", "The gap depends on the order: in r²SCAN and on the same k-points, another state, with opposed spins and no net moment, has a gap that is 0.16 eV wider.", "A distortion to a lower symmetry strains the crystal by up to 0.3% and shifts atoms by up to 0.05 Å, which is averaged out in the structure that is given."]}, "run_times": {"this_calculation": ["The learned potential PET-OMat, first guess at the structure, which DFT may not use (18 atoms): 12 s on 4 vCPUs (AMD EPYC).", "The learned potential PET-OMat, screening and relaxations of candidate slabs, 3 runs (at most 96 atoms): from 53 s (1 face) to 2.9 min (12 faces) on 16 vCPUs, summing to 5.4 min.", "r²SCAN relaxation in a fixed cell, with its SCF unconverged (72 atoms, 6 k-points, spin-polarised, cell with vacuum): 25 min on 16 vCPUs (AMD EPYC).", "r²SCAN relaxation in a fixed cell, unfinished (72 atoms, 6 k-points, spin-polarised, cell with vacuum): 5.0 h on 32 vCPUs (Intel Xeon).", "r²SCAN single point, 15 runs (spin-polarised): from 26 s (36 atoms, 40 k-points) to 18 min (90 atoms, 12 k-points, cell with vacuum) on 16 vCPUs (AMD EPYC), summing to 1.7 h.", "r²SCAN single point, 2 runs (90 atoms, 35 k-points, spin-polarised, cell with vacuum): 11 to 20 min each on 32 vCPUs (AMD EPYC).", "r²SCAN single point, 2 runs (18 atoms, spin-polarised): 1.7 min (80 k-points) and 9.3 min (490 k-points) on 16 vCPUs.", "r²SCAN relaxation in a fixed cell, 6 runs (spin-polarised, cell with vacuum): from 6.5 min (54 atoms, 6 k-points, 7 steps) to 15 min (108 atoms, 6 k-points, 7 steps) on 16 vCPUs (AMD EPYC), summing to 56 min.", "r²SCAN relaxation in a fixed cell (90 atoms, 20 k-points, spin-polarised, cell with vacuum, 5 steps): 15 min on 32 vCPUs (Intel Xeon).", "r²SCAN single point with band energies, 2 runs (bands at 17 k-points, spin-polarised, cell with vacuum): 11 min (108 atoms, 8 k-points) and 21 min (90 atoms, 12 k-points) on 16 vCPUs (AMD EPYC).", "r²SCAN single point with band energies (90 atoms, 35 k-points, bands at 17 k-points, spin-polarised, cell with vacuum): 13 min on 32 vCPUs (AMD EPYC).", "HSE06 single point (18 atoms, 16 k-points, spin-polarised): 18 min on 16 vCPUs (AMD EPYC).", "r²SCAN single point with band energies, 2 runs (18 atoms, bands at 1 k-point, spin-polarised): 85 s (16 k-points) and 2.7 min (48 k-points) on 4 vCPUs (AMD EPYC).", "HSE06 single point, with its SCF unconverged, 6 runs (spin-polarised, cell with vacuum): from 15 min (54 atoms, 6 k-points) to 1.8 h (72 atoms, 4 k-points) on 32 vCPUs, summing to 4.4 h.", "Together these used 398 vCPU-hours."]}}